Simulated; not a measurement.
{"material": "amorphous As₂₆Si₂₃Te₅₁", "nominal_atomic_percent": {"As": 26.0, "Si": 23.0, "Te": 51.0}, "how_its_cells_were_made": "A learned potential (a NEP) cooled 6 melts of about 100 atoms (starting temperature 1200 K) at 0.7 K/ps, under 0.3 GPa, and another, PET-MAD, annealed them. VASP, in r²SCAN+rVV10 without spin, then relaxed each glass's atoms and volume at 0 K. The melts were cooled under a load, which was chosen to bring six trial glasses near their measured densities. So fast a quench leaves more disorder than a real glass has, and the composition may really crystallise or unmix.", "cell": "Number 1 of 6. One cell's values scatter about the glass's.", "atoms_in_the_cell": {"As": 26, "Si": 23, "Te": 51}, "structure": {"method": "A learned potential's quench, last relaxed in r²SCAN+rVV10 by our DFT code.", "cubic_cell_side_angstrom": 14.83, "positions_angstrom": {"As": [[9.77, 0.78, 12.54], [11.08, 2.14, 8.72], [9.19, 12.72, 11.19], [3.12, 11.25, 5.53], [11.2, 1.09, 2.62], [7.76, 11.22, 9.86], [14.72, 1.27, 0.7], [8.4, 3.31, 3.46], [10.78, 6.27, 13.51], [8.86, 4.43, 11.31], [3.5, 10.71, 14.53], [5.53, 9.51, 2.59], [0.24, 5.02, 9.36], [14.74, 3.9, 12.59], [13.38, 7.84, 7.35], [0.3, 7.57, 9.03], [13.37, 9.96, 0.2], [9.35, 14.61, 3.59], [2.34, 1.79, 6.06], [12.31, 6.22, 11.44], [14.83, 2.58, 6.41], [0.2, 1.0, 3.16], [12.72, 4.33, 1.14], [1.03, 1.74, 11.99], [5.76, 12.7, 9.59], [10.97, 4.51, 7.96]], "Si": [[3.53, 3.01, 0.32], [7.35, 3.95, 5.5], [4.64, 10.26, 11.58], [12.55, 6.61, 0.33], [3.34, 10.24, 3.34], [8.65, 4.75, 7.35], [5.69, 10.79, 0.6], [10.16, 14.45, 5.88], [10.16, 2.51, 10.89], [3.03, 2.85, 11.32], [1.7, 9.33, 5.82], [11.19, 3.95, 14.14], [10.25, 12.55, 2.79], [2.08, 0.93, 8.27], [10.43, 5.67, 10.01], [6.91, 9.86, 11.65], [14.73, 3.58, 0.12], [12.94, 14.71, 3.69], [9.1, 7.51, 9.42], [6.43, 4.45, 2.7], [0.88, 4.68, 7.04], [12.3, 8.62, 11.25], [6.66, 11.07, 3.95]], "Te": [[10.04, 5.35, 3.36], [12.69, 12.17, 3.33], [14.45, 9.78, 10.48], [3.36, 8.58, 12.91], [11.44, 10.01, 13.21], [11.87, 8.1, 2.21], [1.25, 13.02, 10.81], [12.58, 0.25, 6.17], [7.66, 9.86, 14.12], [1.34, 13.35, 8.06], [9.16, 10.58, 3.93], [10.57, 9.53, 9.62], [14.8, 12.12, 14.07], [6.06, 10.38, 6.32], [6.01, 5.97, 4.68], [2.01, 11.97, 2.0], [1.93, 4.94, 0.73], [10.97, 13.3, 9.28], [7.55, 14.78, 11.39], [7.19, 3.99, 9.31], [2.07, 8.07, 3.66], [13.42, 12.43, 11.67], [4.1, 10.67, 9.18], [9.08, 2.52, 14.45], [14.6, 7.72, 14.19], [14.04, 3.3, 3.99], [10.04, 12.09, 6.92], [4.91, 3.2, 13.0], [7.02, 7.47, 10.89], [1.06, 12.72, 4.59], [4.11, 1.22, 9.73], [6.66, 5.61, 0.53], [11.85, 14.56, 0.4], [14.35, 6.22, 5.53], [6.13, 13.13, 7.01], [5.9, 1.98, 5.96], [8.99, 7.08, 1.43], [2.56, 7.88, 7.75], [9.82, 12.7, 0.3], [5.86, 13.32, 0.81], [4.81, 2.48, 2.44], [4.27, 12.5, 12.75], [3.32, 4.16, 6.62], [2.32, 0.79, 14.81], [8.57, 7.28, 6.98], [8.88, 1.29, 7.4], [14.18, 10.1, 6.26], [2.6, 5.22, 10.55], [5.74, 13.39, 3.62], [12.42, 2.53, 12.39], [0.08, 1.97, 9.48]]}}, "density": {"method": "The volume that VASP's r²SCAN+rVV10 gave after the learned potential's quench.", "known_error": "It was about 4% under the measured density in 32 chalcogenide glasses and films.", "g_per_cm3": 4.63}, "thermal_conductivity": {"method": "Calculated by the harmonic theory of Allen and Feldman, in r²SCAN+rVV10 without spin, by our plane-wave PAW DFT code. That relaxed the cell's atoms again at its volume, to 0.003 eV/Å, and found its force constants by perturbation theory, at 300 eV and Γ. They were interpolated to 4×4×4 wavevectors, with the long-ranged forces of the Born charges. A mode's diffusivity sums its couplings to the others by the heat flux, and we gave that sum's delta function a Gaussian's standard deviation of 0.37 meV, which is four spacings of the lower half of the modes. The modes have Bose–Einstein statistics, and the structure is frozen at every temperature. Anharmonicity, the long free paths of sound waves, any electrons' heat and a film's interfaces are left out.", "known_error": "It usually reads low, and it failed its check on changes. For about 35 chalcogenide glasses and films at room temperature, it gave a median of about 0.75 of the measured value, and 0.6 to 1.15 for eight in ten. Most bulk selenides read about 0.7, as did Ge₂Sb₂Te₅, the best-measured film, while one laboratory's films and two Te-rich glasses mostly read high. It followed the changes among bulk Ge–Ga–Se glasses, but among like tellurides it did worse than assuming none. Other temperatures are unchecked, and many such glasses soften or crystallise below 600 K.", "at_300_k_w_per_m_k": 0.126, "along_x_y_and_z_at_300_k_w_per_m_k": [0.109, 0.113, 0.156], "by_temperature_w_per_m_k": {"100 K": 0.116, "150 K": 0.121, "200 K": 0.124, "250 K": 0.125, "300 K": 0.126, "400 K": 0.127, "500 K": 0.127, "600 K": 0.128}}, "dielectric_response": {"method": "Perturbation theory in r²SCAN+rVV10 by our DFT code, on one shifted k-point, with the ions' part from the harmonic modes at Γ. One soft mode can dominate that part in a cell.", "known_error": "These weren't checked against measurements, and defect levels in a quenched cell's gap can inflate them. In 99 chalcogenide cells the electronic constant was a median 6% above that of a method in VASP, and the static one 9%. In this cell, the program warned that the k-points may be too few for this response.", "electronic_dielectric_constant": 12.1, "static_dielectric_constant": 17.7, "mean_born_charges_e": {"As": 0.1, "Si": 1.75, "Te": -0.84}}, "run_times": ["r²SCAN+rVV10 relaxation, perturbation theory with a field and Allen–Feldman sums in our DFT code (100 atoms): 1,368 s on 16 vCPUs (AMD EPYC)."]}